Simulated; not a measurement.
{"material": "Ru(0001) on LaGaO₃(120) (orthorhombic perovskite structure)", "family": "metal films on oxides and halides", "design": {"metal": "Ru(0001)", "substrate": "LaGaO3(120)"}, "interface": "Ru(0001) on LaGaO₃(120) (orthorhombic perovskite structure)", "metal_structure": "hcp", "model": "A clean film on a clean face, at 0 K. It is strained to a common cell with at least six of its atoms to a layer, and never to a smaller one or a multiple of that, even where the two lattices match, so it usually meets the face at many different sites. The work of adhesion is the work to part them, or twice the metal's surface energy if that is less. The contact angle follows from it by the Young–Dupré equation.", "method": "r²SCAN+rVV10 with PAW at 450 eV, in the DFT code. The learned potential PET-MAD searched for the face's reconstruction and the film's placing, and DFT relaxed the lowest that it found, with the ceramic's lower half held and the film's outer layers rigid. There is no dipole correction. Each material's crystal and surface energy, and an insulator's band edges, were calculated once beforehand, and aren't among this design's timed runs.", "check_against_measurements": {"summary": "The work of adhesion was compared with published wetting, mostly read at second hand (Harding 1970, Ogino 1973, Li 1992, Gladkikh 2015, and others). Nearly all is of liquid drops, whose works were divided by 0.78, the median ratio of the liquids' measured tensions to the calculated surface energies. On 46 pairs, changes were 0.73 J/m² off, against 0.84 for predicting none, but changes of substrate alone were no better than predicting none, and Fe, Co and Ni on silica came out about 1 J/m² too low. So the least change is supported only for a change of metal. A single contact angle, fitted to all pairs, does better, at 0.60. Pairs that reacted in the laboratory were left out, though some are allowed here, such as Ti on MgO. The angle was not scored, and the height and the barrier are unchecked. Three pairs that were found later, on Y₂O₃ and BaTiO₃, were missed by 0.4 to 0.6 J/m², and leave those figures nearly as they are. Only 16 of the listed crystals were compared, so the rest are unchecked, as are films of Sb, Bi and compounds.", "properties": {"work of adhesion": {"bar": "missed, with an error in a change of 0.73 J/m² where at most 0.45 was allowed, and 73% of signs right where 80% were needed", "least_change_taken_as_resolved": "0.8 J/m²"}}, "failed": {"a work of adhesion's change between two substrates": "an error in a change of 0.68 J/m², against a bar of 0.45 and 0.60 for predicting no change"}}, "caution": "Some of these results are doubtful; see the notes after them.", "work_of_adhesion_J_per_m2": 1.6, "work_to_part_J_per_m2": 1.6, "work_to_part_before_sides_relax_J_per_m2": 2.82, "work_to_part_by_PET_MAD_J_per_m2": 1.04, "given_back_as_sides_relax_J_per_m2": {"film": 0.13, "ceramic": 1.09}, "contact_angle_degrees": 120, "metal_surface_energy_J_per_m2": 3.24, "ceramic_surface_energy_mean_of_both_faces_J_per_m2": 1.56, "first_layer_above_highest_ceramic_atom_angstrom": 1.4, "first_layer_to_nearest_ceramic_atom": {"Ru–O": {"least_angstrom": 2.02, "mean_angstrom": 2.63, "film_atoms": 12, "film_atoms_near_the_least": 6, "near_means_within_angstrom": 0.35}, "Ru–La": {"least_angstrom": 2.74, "mean_angstrom": 3.5, "film_atoms": 12, "film_atoms_near_the_least": 2, "near_means_within_angstrom": 0.35}, "Ru–Ga": {"least_angstrom": 2.49, "mean_angstrom": 3.34, "film_atoms": 12, "film_atoms_near_the_least": 4, "near_means_within_angstrom": 0.35}}, "in_the_top_angstrom_of_a_cell_of_the_bare_face": "2 O and 1 La", "area_angstrom2": 74.0, "film_principal_strains": [0.0216, -0.0413], "angle_as_laid_between_film_shortest_in_plane_bond_and_face_shortest_repeat_degrees": 0.0, "k_mesh": [5, 2, 1], "electron_barrier_with_HSE06_edges_eV": 2.42, "ceramic_HSE06_gap_on_its_mesh_eV": 5.53, "barrier_range_over_the_middle_atoms_eV": 0.6, "barrier_definition": "The bulk's HSE06 conduction edge, lined up on the electrostatic potential at the slab's middle atoms, less the slab's r²SCAN+rVV10 Fermi level. The range is the span of those atoms' line-ups. That span is between single sites of a thin, relaxed slab, and isn't the mean's error. In 173 test designs the innermost atoms alone moved the mean by at most about 0.25 eV.", "bulk_HSE06_and_r2SCAN_edges_seconds_on_16_CPUs": 175, "crystals": ["LaGaO₃ is indexed in Pnma, with a = 5.481 Å, b = 7.755 Å, c = 5.508 Å, as DFT relaxed it. It started from the Crystallography Open Database's entry 1526869, which PET-MAD relaxed first."], "structure_relaxed_by_PET_MAD": {"cell_angstrom": [[0.0, 5.508, 0.0], [-13.428, 0.0, 0.0], [0.0, 0.0, 28.538]], "elements": ["O", "O", "La", "O", "Ga", "Ga", "O", "La", "O", "O", "O", "O", "La", "O", "Ga", "Ga", "O", "La", "O", "O", "O", "O", "La", "O", "Ga", "Ga", "O", "La", "O", "O", "O", "O", "La", "O", "Ga", "Ga", "O", "La", "O", "O", "O", "O", "La", "O", "Ga", "Ga", "O", "La", "O", "O", "O", "O", "La", "O", "Ga", "Ga", "O", "La", "O", "O", "Ru", "Ru", "Ru", "Ru", "Ru", "Ru", "Ru", "Ru", "Ru", "Ru", "Ru", "Ru", "Ru", "Ru", "Ru", "Ru", "Ru", "Ru", "Ru", "Ru", "Ru", "Ru", "Ru", "Ru", "Ru", "Ru", "Ru", "Ru", "Ru", "Ru", "Ru", "Ru", "Ru", "Ru", "Ru", "Ru", "Ru", "Ru", "Ru", "Ru", "Ru", "Ru", "Ru", "Ru", "Ru", "Ru", "Ru", "Ru"], "positions_angstrom": [[-12.5, 0.548, 5.5], [-5.732, 4.667, 5.714], [-1.047, 5.444, 6.384], [-7.574, 2.326, 6.558], [-11.152, 5.506, 6.522], [-4.421, 0.019, 6.577], [-0.87, 3.146, 6.55], [-7.69, 0.042, 6.486], [-3.196, 1.364, 6.61], [-9.814, 4.277, 6.776], [-10.318, 1.453, 7.332], [-3.433, 4.195, 7.437], [-12.398, 2.671, 7.899], [-5.589, 0.497, 8.012], [-2.248, 2.703, 7.809], [-8.956, 2.759, 7.796], [-12.283, 5.054, 8.016], [-5.59, 2.873, 7.903], [-1.051, 1.226, 8.467], [-7.623, 4.105, 8.588], [-8.114, 1.268, 8.983], [-1.228, 4.042, 9.093], [-10.095, 0.018, 9.54], [-3.394, 2.343, 9.405], [-6.724, 0.02, 9.611], [-0.018, 5.489, 9.59], [-10.064, 3.145, 9.445], [-3.258, 5.47, 9.649], [-12.252, 1.498, 10.022], [-5.337, 4.251, 10.165], [-5.864, 1.517, 10.591], [-12.398, 4.233, 10.654], [-7.914, 2.763, 11.007], [-1.164, 0.324, 11.124], [-11.188, 2.793, 11.066], [-4.468, 2.737, 11.018], [-7.726, 5.174, 11.27], [-1.027, 2.748, 11.097], [-9.91, 1.418, 11.653], [-3.145, 3.96, 11.699], [-3.617, 1.207, 12.028], [-10.125, 4.188, 12.059], [-5.658, 0.075, 12.782], [-12.244, 2.39, 12.737], [-2.221, -0.045, 12.819], [-8.942, 5.611, 12.853], [-5.539, 3.169, 12.92], [-12.374, 5.517, 12.801], [-7.685, 1.572, 13.261], [-0.996, 4.033, 13.216], [-1.197, 1.385, 13.53], [-7.992, 4.329, 13.926], [-3.246, 2.766, 13.941], [-10.205, 0.492, 14.309], [-6.853, 2.908, 14.333], [-0.054, 2.776, 14.344], [-3.477, 5.052, 14.285], [-10.118, 2.856, 14.061], [-4.911, 1.604, 15.334], [-12.124, 4.159, 14.652], [-1.168, 0.375, 16.688], [-1.197, 3.07, 16.686], [-3.404, 1.701, 16.736], [-5.713, 0.256, 16.618], [-3.381, 4.572, 16.526], [-5.676, 3.101, 16.542], [-7.921, 1.712, 16.664], [-10.141, 0.389, 16.483], [-7.936, 4.489, 16.597], [-10.129, 3.06, 16.811], [-12.393, 1.749, 16.652], [-12.362, 4.453, 16.626], [-0.48, 1.719, 18.762], [-0.474, 4.486, 18.733], [-2.732, 3.138, 18.747], [-4.976, 1.714, 18.791], [-2.714, 0.317, 18.755], [-4.944, 4.455, 18.69], [-7.193, 3.118, 18.694], [-9.428, 1.658, 18.762], [-7.186, 0.308, 18.726], [-9.43, 4.533, 18.735], [-11.69, 3.108, 18.777], [-11.655, 0.338, 18.694], [-1.2, 0.342, 20.91], [-1.2, 3.096, 20.91], [-3.438, 1.719, 20.91], [-5.676, 0.342, 20.91], [-3.438, 4.473, 20.91], [-5.676, 3.096, 20.91], [-7.914, 1.719, 20.91], [-10.152, 0.342, 20.91], [-7.914, 4.473, 20.91], [-10.152, 3.096, 20.91], [-12.39, 1.719, 20.91], [-12.39, 4.473, 20.91], [-0.454, 1.719, 23.038], [-0.454, 4.473, 23.038], [-2.692, 3.096, 23.038], [-4.93, 1.719, 23.038], [-2.692, 0.342, 23.038], [-4.93, 4.473, 23.038], [-7.168, 3.096, 23.038], [-9.406, 1.719, 23.038], [-7.168, 0.342, 23.038], [-9.406, 4.473, 23.038], [-11.644, 3.096, 23.038], [-11.644, 0.342, 23.038]]}, "structure_relaxed_by_DFT": {"cell_angstrom": [[0.0, 5.508, 0.0], [-13.428, 0.0, 0.0], [0.0, 0.0, 28.538]], "elements": ["O", "O", "La", "O", "Ga", "Ga", "O", "La", "O", "O", "O", "O", "La", "O", "Ga", "Ga", "O", "La", "O", "O", "O", "O", "La", "O", "Ga", "Ga", "O", "La", "O", "O", "O", "O", "La", "O", "Ga", "Ga", "O", "La", "O", "O", "O", "O", "La", "O", "Ga", "Ga", "O", "La", "O", "O", "O", "O", "La", "O", "Ga", "Ga", "O", "La", "O", "O", "Ru", "Ru", "Ru", "Ru", "Ru", "Ru", "Ru", "Ru", "Ru", "Ru", "Ru", "Ru", "Ru", "Ru", "Ru", "Ru", "Ru", "Ru", "Ru", "Ru", "Ru", "Ru", "Ru", "Ru", "Ru", "Ru", "Ru", "Ru", "Ru", "Ru", "Ru", "Ru", "Ru", "Ru", "Ru", "Ru", "Ru", "Ru", "Ru", "Ru", "Ru", "Ru", "Ru", "Ru", "Ru", "Ru", "Ru", "Ru"], "positions_angstrom": [[-12.5, 0.548, 5.5], [-5.732, 4.667, 5.714], [-1.047, 5.444, 6.384], [-7.574, 2.326, 6.558], [-11.152, 5.506, 6.522], [-4.421, 0.019, 6.577], [-0.87, 3.146, 6.55], [-7.69, 0.042, 6.486], [-3.196, 1.364, 6.61], [-9.814, 4.277, 6.776], [-10.318, 1.453, 7.332], [-3.433, 4.195, 7.437], [-12.398, 2.671, 7.899], [-5.589, 0.497, 8.012], [-2.248, 2.703, 7.809], [-8.956, 2.759, 7.796], [-12.283, 5.054, 8.016], [-5.59, 2.873, 7.903], [-1.051, 1.226, 8.467], [-7.623, 4.105, 8.588], [-8.114, 1.268, 8.983], [-1.228, 4.042, 9.093], [-10.095, 0.018, 9.54], [-3.394, 2.343, 9.405], [-6.724, 0.02, 9.611], [-0.018, 5.489, 9.59], [-10.064, 3.145, 9.445], [-3.258, 5.47, 9.649], [-12.252, 1.498, 10.022], [-5.337, 4.251, 10.165], [-5.864, 1.515, 10.576], [-12.394, 4.232, 10.641], [-7.885, 2.771, 11.003], [-1.159, 0.336, 11.114], [-11.18, 2.792, 11.048], [-4.475, 2.746, 11.028], [-7.722, 5.163, 11.274], [-1.026, 2.743, 11.093], [-9.904, 1.418, 11.63], [-3.13, 3.977, 11.681], [-3.611, 1.214, 12.012], [-10.111, 4.191, 12.032], [-5.634, 0.088, 12.813], [-12.253, 2.388, 12.706], [-2.208, -0.044, 12.797], [-8.928, 5.607, 12.829], [-5.558, 3.197, 12.85], [-12.352, 5.516, 12.778], [-7.689, 1.586, 13.237], [-0.975, 4.044, 13.199], [-1.201, 1.391, 13.528], [-7.989, 4.358, 13.984], [-3.223, 2.769, 13.918], [-10.204, 0.502, 14.257], [-6.834, 2.908, 14.294], [-0.033, 2.789, 14.316], [-3.468, 5.053, 14.257], [-10.113, 2.848, 14.004], [-4.937, 1.589, 15.189], [-12.088, 4.163, 14.622], [-1.191, 0.388, 16.63], [-1.202, 3.098, 16.644], [-3.453, 1.686, 16.697], [-5.707, 0.312, 16.605], [-3.406, 4.576, 16.498], [-5.68, 3.082, 16.495], [-7.933, 1.712, 16.617], [-10.16, 0.393, 16.453], [-7.933, 4.492, 16.523], [-10.142, 3.063, 16.734], [-12.409, 1.753, 16.621], [-12.377, 4.458, 16.603], [-0.489, 1.731, 18.689], [-0.502, 4.474, 18.69], [-2.745, 3.102, 18.689], [-4.989, 1.705, 18.757], [-2.721, 0.338, 18.696], [-4.967, 4.446, 18.64], [-7.202, 3.115, 18.622], [-9.436, 1.695, 18.699], [-7.209, 0.32, 18.686], [-9.444, 4.502, 18.682], [-11.692, 3.088, 18.721], [-11.668, 0.351, 18.666], [-1.216, 0.339, 20.82], [-1.216, 3.092, 20.82], [-3.454, 1.716, 20.82], [-5.692, 0.339, 20.82], [-3.454, 4.469, 20.82], [-5.692, 3.092, 20.82], [-7.93, 1.716, 20.82], [-10.168, 0.339, 20.82], [-7.93, 4.469, 20.82], [-10.168, 3.092, 20.82], [-12.406, 1.716, 20.82], [-12.406, 4.469, 20.82], [-0.47, 1.716, 22.948], [-0.47, 4.469, 22.948], [-2.708, 3.092, 22.948], [-4.946, 1.716, 22.948], [-2.708, 0.339, 22.948], [-4.946, 4.469, 22.948], [-7.184, 3.092, 22.948], [-9.422, 1.716, 22.948], [-7.184, 0.339, 22.948], [-9.422, 4.469, 22.948], [-11.66, 3.092, 22.948], [-11.66, 0.339, 22.948]]}, "notes_on_the_results": {"warnings": ["This interface has reacted: the film has pulled 1 O out of place, breaking each one's shortest bond to the ceramic. So these works are not those of an intact interface."]}, "run_times": ["search of a film's placings with PET-MAD (108 atoms): 90 s on 16 vCPUs (Intel Xeon).", "r²SCAN+rVV10 relaxation of a slab, 5 runs (48 to 108 atoms): 79 to 327 s each on 16 vCPUs (AMD EPYC, Intel Xeon).", "r²SCAN+rVV10 levels of a slab (108 atoms): 104 s on 16 vCPUs (Intel Xeon)."]}